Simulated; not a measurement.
{"formula": "HfCd2In", "space_group": "P4/mmm", "property": "orbital make-up of the electronic states", "method": {"name": "r²SCAN, with Löwdin's projections of the states", "program": "our DFT code", "known_error": "In our tests on 61 crystals, our DFT code and VASP agreed within 0.05 eV on a centre and 1 point on a share nine times in ten, but another choice of orbitals often changes a share by 10 to 60% of itself, and typically moves a centre by 0.1 eV, or by 0.3 for an early metal's d and 0.7 for a metal's p."}, "notes": ["Our DFT code projects the states on free atoms' orbitals, made orthogonal by Löwdin's method, and our own script averages over energy, so counts and shares are approximate.", "A shell's centre is the mean energy of the middle 80% of its filled states, over all its element's atoms, and its marks are the means around their 10% and 90% points. Its count includes its share of the bonds, so a formally empty shell has one too.", "In our tests against measurement (in arXiv:1505.05245 and arXiv:2007.11150), r²SCAN put the d states of Zn and Cd 1.6 to 3.2 eV too high.", "Energies are from the Fermi level, and states are counted down to −17 eV. A shell may have gaps between its marks, so its centre is a mean and needn't be a level. Weight in a distant band can pull a mark far out, and the centre too.", "Densities of states are of both spins, and are converged to about 5%, except beside narrow peaks and in dips. Those at the Fermi level are averaged over about 0.1 eV, so beside a steep edge they take in its tail.", "The rest of the states lies in shells that aren't named, such as most elements' outer s, or in no orbital, as between the atoms. Most metals' empty p shells aren't projected on, so their neighbours' counts and shares take in part of that weight.", "These states are calculated without spin–orbit coupling, which would split Hf 5d and In 5p."], "structure": {"cell": {"a": 4.313, "c": 4.494}, "sites": [["Hf", "1a", 0, 0, 0], ["Cd", "2e", 0, 0.5, 0.5], ["In", "1c", 0.5, 0.5, 0]], "relaxed_in": "r²SCAN", "starting_structure": "a calculated one from the Alexandria database"}, "values": {"filled_shells": {"Hf 5d": {"electrons_per_atom": 3.6, "centre_eV": -1.75, "lower_mark_eV": -5.7, "upper_mark_eV": -0.4}, "Cd 4d": {"electrons_per_atom": 9.9, "centre_eV": -9.21, "lower_mark_eV": -9.6, "upper_mark_eV": -8.8}, "In 5s": {"electrons_per_atom": 1.3, "centre_eV": -6.05, "lower_mark_eV": -9.2, "upper_mark_eV": -2.8}, "In 5p": {"electrons_per_atom": 2.8, "centre_eV": -3.06, "lower_mark_eV": -7.1, "upper_mark_eV": -0.9}}, "states_at_the_fermi_level_per_eV_per_atom": 0.31, "mean_states_per_eV_per_atom_in_ranges_from_the_fermi_level": {"−1.5 to 0 eV": 0.56, "−0.3 to 0 eV": 0.31, "0 to 0.3 eV": 0.31, "0 to 1.5 eV": 0.33}, "shares_at_the_fermi_level_percent": {"Hf 5d": 69, "In 5p": 12, "Cd 4d": 2, "In 5s": 1, "the rest": 17}, "states_at_the_fermi_level_per_eV_per_atom_of_its_element": {"Hf 5d": 0.87, "Cd 4d": 0.01, "In 5s": 0.006, "In 5p": 0.15}}, "ground_state": {"method": "r²SCAN", "program": "our DFT code", "energy_above_hull_meV_per_atom": 0, "magnetic_order": "none"}, "notes_on_the_results": {"notes": ["Within 1.5 eV of the Fermi level the density of states, per eV and atom and averaged over about 0.1 eV, is highest (0.74) at −0.90 eV. It stays above half of that from −2.73 to −0.38 eV, which reaches beyond those 1.5 eV. Within 1.5 eV of the Fermi level it is lowest (0.24) at +0.95 eV."]}, "run_times": {"this_property": ["Our DFT code, r²SCAN single point with density of states (4 atoms, 8×8×8 k-mesh, 15×15×15 k-mesh for the density of states): 52 s on 4 vCPUs (Intel Xeon)."]}}